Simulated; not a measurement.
{"formula": "Sn2SeS", "space_group": "R-3m", "property": "relaxed structure and formation energy", "method": {"name": "r²SCAN+rVV10", "program": "our DFT code"}, "notes": ["A learned potential took the relaxation's first steps, and DFT finished it. No distortion of lower symmetry was looked for, except any that an order of spins or orbitals brings, so the crystal may be unstable against one.", "The values with spin–orbit coupling rest on a further run, with no atom moved. All the others leave it out. In our tests on six compounds, our DFT code and VASP differed by 0.01 eV per atom on average in the coupling's effect on the formation energy.", "The hull is built from a list of measured and predicted phases of these elements, in the same method. Most of those were relaxed by a learned potential and then loosely by DFT, which in a few left the potential's cell as it was.", "The formation energy is relative to grey Sn, trigonal Se and orthorhombic S₈.", "Its two gaps alone don't show whether spin–orbit coupling has inverted the bands."], "caution": "Some of these results are doubtful; see the notes after them.", "values": {"formation_energy_eV_per_atom": -0.428, "energy_above_hull_meV_per_atom": 72, "cohesive_energy_eV_per_atom": 3.61, "band_gap_eV": 0.0, "states_at_fermi_level_per_eV_per_atom": 0.016, "unenhanced_sommerfeld_coefficient_mJ_per_K2_per_mol_of_atoms": 0.04, "density_g_per_cm3": 5.68, "volume_Å3_per_atom": 25.48, "magnetic_order": "none", "formation_energy_with_spin_orbit_eV_per_atom": -0.417, "band_gap_with_spin_orbit_eV": 0.17, "dimensions_of_bonding": 3, "is_polar": false, "nearest_neighbours_Å": {"Sn–S": 2.9, "Sn–Se": 2.98}, "neighbours": {"Sn": "3 S at 2.90 Å and 3 Se at 2.98 Å [SnS₃Se₃ octahedron]", "Se": "6 Sn at 2.98 Å", "S": "6 Sn at 2.90 Å"}, "lowest_mixture_of_other_formulas": [{"formula": "SnS", "space_group": "Pnma", "share_of_atoms": 0.5, "formation_energy_eV_per_atom": -0.522, "structure_is_from": "the Materials Project"}, {"formula": "SnSe", "space_group": "Pnma", "share_of_atoms": 0.5, "formation_energy_eV_per_atom": -0.478, "structure_is_from": "the Materials Project"}], "energy_above_that_mixture_meV_per_atom": 72}, "structure": {"cell": {"a": 4.163, "c": 20.379}, "sites": [["Sn", "6c", 0, 0, 0.2467], ["Se", "3a", 0, 0, 0], ["S", "3b", 0, 0, 0.5]], "relaxed_in": "r²SCAN+rVV10", "before_relaxation": {"source": "a calculated one from the Alexandria database", "space_group": "R-3m", "cell": {"a": 4.203, "c": 20.582}, "sites": [["Sn", "6c", 0, 0, 0.2466], ["Se", "3a", 0, 0, 0], ["S", "3b", 0, 0, 0.5]]}}, "notes_on_the_results": {"notes": ["The states at the Fermi level are averaged over about 0.1 eV. The mesh of k-points doesn't resolve so few, so they and the Sommerfeld coefficient are only rough.", "Through its 3 Se and 3 S, Sn shares edges with 12 Sn, and corners with 6 Sn (Sn–S/Se–Sn 180°).", "Another structure of this formula, one from the Materials Project in space group Pmc2_1, lies 67 meV per atom below the crystal. That structure has a formation energy of −0.495 eV per atom and 26.0 Å³ per atom, and is listed with 8 atoms in its primitive cell. On its own mesh of k-points, that structure's gap is 0.8 eV in r²SCAN+rVV10 (a full calculation, which looks between those k-points, may find it up to 1 eV narrower, or closed).", "No moments survive from a start with parallel spins.", "Any gap is under 0.05 eV, as the valence and conduction bands touch or nearly do. They are at most 0.03 eV apart.", "Its bands, in r²SCAN+rVV10, touch or overlap only slightly, and that functional can close a real gap."], "on_the_method": {"known_error": "On compounds with a large volume per atom in our tests, it missed measured formation enthalpies by 0.06 eV per atom and volumes by 1.7% on average. Its competing phases and elements may have used any of our builds. Put on one zero, their energies agreed within 0.13 meV per atom in nine of ten, but about one magnetic run in fifty ended in another state."}}, "run_times": {"relaxation_and_ground_state": ["The learned potential PET-MAD, first guess at the structure, which DFT may not use (4 atoms): 10 s on 4 vCPUs (AMD EPYC).", "Our DFT code, r²SCAN+rVV10 single point (4 atoms, 108 k-points, spin-polarised): 7 s on 4 vCPUs (AMD EPYC).", "Our DFT code, r²SCAN+rVV10 relaxation, 2 runs (4 atoms, 5 steps): 10 s (196 k-points) and 13 s (392 k-points) on 4 vCPUs (AMD EPYC).", "Our DFT code, r²SCAN+rVV10 single point with band energies, 5 runs (4 atoms, 256 k-points): from 6 s (bands at 68 k-points) to 10 s (bands at 103 k-points) on 4 vCPUs (AMD EPYC), summing to 37 s.", "Our DFT code, r²SCAN+rVV10 single point with band energies (4 atoms, 256 k-points, bands at 742 k-points): 8 s on 16 vCPUs (AMD EPYC).", "Our DFT code, r²SCAN+rVV10 single point with density of states (4 atoms, 1,372 k-points): 15 s on 4 vCPUs (AMD EPYC).", "Our DFT code, r²SCAN+rVV10+SOC single point with density of states (4 atoms, 1,372 k-points): 11 s on 16 vCPUs (AMD EPYC).", "Our DFT code, r²SCAN+rVV10+SOC single point with band energies, 2 runs (4 atoms, 1,372 k-points): 11 s (bands at 10 k-points) and 15 s (with a search for the band edges over many further k-points) on 16 vCPUs (AMD EPYC).", "Together these used 18 vCPU-minutes."]}}